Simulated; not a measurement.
{"formula": "GaSi64", "space_group": "P-43m", "property": "electric field gradients and quadrupole couplings", "method": {"name": "r²SCAN", "program": "dft", "known_error": "In our tests on 74 crystals, 83 quadrupole couplings of various elements lay typically 10% from the measured ones, and within 25% four times in five, though small ones can be far off."}, "notes": ["The gradients are for atoms at rest. Vzz is the tensor's principal value of largest size. A site's number counts its element's sites in the structure's order."], "values": {"sites": {"Ga": {"Vzz_1e21_V_per_m2": 0.0}, "Si1": {"Vzz_1e21_V_per_m2": -1.76, "asymmetry": 0.0, "Vzz_axis": "along ⟨111⟩ (along its bonds to Ga and Si)"}, "Si2": {"Vzz_1e21_V_per_m2": 1.14, "asymmetry": 0.0, "Vzz_axis": "along ⟨111⟩ (towards a neighbouring Si)"}, "Si3": {"Vzz_1e21_V_per_m2": 0.06, "asymmetry": 0.0, "Vzz_axis": "along ⟨111⟩ (towards a neighbouring Si)"}, "Si4": {"Vzz_1e21_V_per_m2": -0.14, "asymmetry": 0.0, "Vzz_axis": "along ⟨111⟩ (towards a neighbouring Si)"}, "Si5": {"Vzz_1e21_V_per_m2": -1.82, "asymmetry": 0.03, "Vzz_axis": "along ⟨110⟩"}, "Si6": {"Vzz_1e21_V_per_m2": -0.07, "asymmetry": 0.19, "Vzz_axis": "along ⟨100⟩"}, "Si7": {"Vzz_1e21_V_per_m2": -0.09, "asymmetry": 0.57, "Vzz_axis": "at 45° to its shortest bond (to Si)"}, "Si8": {"Vzz_1e21_V_per_m2": 0.53, "asymmetry": 0.15, "Vzz_axis": "at 15° to its shortest bond (to Si)"}, "Si9": {"Vzz_1e21_V_per_m2": -0.26, "asymmetry": 0.54, "Vzz_axis": "at 22° to its shortest bond (to Si)"}}}, "structure": {"cell": {"a": 10.92}, "sites": [["Ga", "1a", 0, 0, 0], ["Si", "4e", 0.1314, 0.1314, 0.1314], ["Si", "4e", 0.2556, 0.2556, 0.2556], ["Si", "4e", 0.625, 0.625, 0.625], ["Si", "4e", 0.7498, 0.7498, 0.7498], ["Si", "6f", 0.2545, 0, 0], ["Si", "6g", 0.2503, 0.5, 0.5], ["Si", "12h", 0.2504, 0.5, 0], ["Si", "12i", 0.1261, 0.1261, 0.6238], ["Si", "12i", 0.3763, 0.3763, 0.1246]], "relaxed_in": "r²SCAN", "starting_structure": "a calculated one from the Open Quantum Materials Database"}, "ground_state": {"method": "r²SCAN", "program": "dft", "energy_above_hull_meV_per_atom": 48, "magnetic_order": "none"}, "notes_on_the_results": {"notes": ["By Löwdin's projections, Si1's p orbital along the axis of Vzz holds 0.96 electrons, and the two across it 0.89 each on average; Si2's p orbital along the axis of Vzz holds 0.91 electrons, and the two across it 0.95 each on average; Si5's p orbital along the axis of Vzz holds 0.96 electrons, and the two across it 0.89 each on average. These counts move charge from anions to cations, so they compare only between sites with like neighbours, and to about 0.03 electron. In our tests an imbalance of under 0.2 electron followed the gradient poorly.", "The remaining notes are on the crystal's structure and ground state.", "The ground state's Fermi level lies about 0.2 eV above a gap of about 0.7 eV, with 1 electron between them for every 65 atoms."]}, "run_times": {"this_property": ["r²SCAN single point with electric field gradients, 2 runs (65 atoms): 26 s (5×5×5 k-mesh) and 27 s (54 k-points) on 16 vCPUs (AMD EPYC).", "r²SCAN single point (65 atoms, 256 k-points): 74 s on 16 vCPUs (AMD EPYC).", "Together these used 34 vCPU-minutes."]}}